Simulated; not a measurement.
{"formula": "Mg2SnSe4", "space_group": "Pnma", "property": "band gap", "method": {"name": "HSE06, without phonons or spin–orbit coupling, but for the values that name the coupling", "program": "dft", "known_error": "In our tests on 150 semiconductors to which it gave 1 to 4 eV, HSE06 missed the measured gap by 0.3 eV on average, and was up to about 1 eV too narrow in ionic ones."}, "notes": ["The change that spin–orbit coupling makes to the gap is from HSE06 made self-consistent with it.", "HSE06's band edges weren't searched for again with the coupling, so its gap with that may really be narrower.", "In our tests on 16 gaps under 4 eV, HSE06 with the coupling was 0.2 eV narrower than measured on average, and it can be 1 eV narrower in an ionic crystal.", "Coordinates of k are in the reciprocal axes of the conventional cell."], "caution": "The crystal's structure or ground state is in some doubt; see the notes after the results.", "structure": {"cell": {"a": 13.61, "b": 7.88, "c": 6.517}, "sites": [["Mg", "4a", 0, 0, 0], ["Mg", "4c", 0.2314, 0.25, 0.5006], ["Sn", "4c", 0.4116, 0.25, 0.92], ["Se", "4c", 0.0782, 0.25, 0.7562], ["Se", "4c", 0.4076, 0.25, 0.3032], ["Se", "8d", 0.1694, 0.5018, 0.239]], "relaxed_in": "r²SCAN+rVV10", "starting_structure": "a calculated one from the Materials Project"}, "values": {"band_gap_eV": 2.37, "gap_type": "direct", "valence_top_at": "Γ", "conduction_bottom_at": "Γ", "least_direct_gap_eV": 2.37, "band_gap_with_spin_orbit_eV": 2.24, "least_direct_gap_with_spin_orbit_eV": 2.24}, "ground_state": {"method": "r²SCAN+rVV10", "program": "dft", "energy_above_hull_meV_per_atom": 11, "band_gap_eV": 1.86, "band_gap_with_spin_orbit_eV": 1.74, "magnetic_order": "none"}, "notes_on_the_results": {"notes": ["The conduction bands are as low at a point near k = (0, 0, 0.33), to within 0.01 eV.", "The remaining notes are on the crystal's structure and ground state.", "The ground state's band edges weren't searched for again with spin–orbit coupling, so its gap with that may be too wide."]}, "run_times": {"this_property": ["HSE06 single point with band energies (28 atoms, 18 k-points, bands at 7 k-points): 67 s on 32 vCPUs (AMD EPYC).", "HSE06 single point with band energies (28 atoms, 8 k-points, bands at 1 k-point): 52 s on 16 vCPUs (AMD EPYC).", "HSE06+SOC single point with band energies (28 atoms, 8 k-points, bands at 1 k-point): 4.7 min on 32 vCPUs (AMD EPYC).", "Together these used 3.3 vCPU-hours."]}}